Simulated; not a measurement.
{"formula": "C10H15CaNO9P2", "space_group": "P-1", "property": "band gap", "method": {"name": "HSE06, without phonons or spin–orbit coupling, but for the values that name the coupling", "program": "dft", "known_error": "In our tests on crystals other than halides to which it gave 4 to 6 eV, HSE06 missed 14 measured band gaps by 0.4 eV on average, nearly always too narrow, and 28 edges of absorption by as much, either way."}, "notes": ["Coordinates of k are in the reciprocal axes of the conventional cell."], "values": {"band_gap_eV": 4.61, "gap_type": "indirect, but nearly direct", "valence_top_at": "zone-boundary point k = (0.5, −0.5, 0)", "conduction_bottom_at": "zone-boundary point k = (0, 0.5, −0.5)", "least_direct_gap_eV": 4.63, "least_direct_gap_at": "zone-boundary point k = (0, 0.5, −0.5)", "band_gap_with_spin_orbit_eV": 4.61}, "structure": {"cell": {"a": 6.956, "b": 7.912, "c": 13.991, "alpha": 99.38, "beta": 94.17, "gamma": 101.75}, "sites": [["Ca", "2i", 0.0899, 0.248, 0.3842], ["C", "2i", 0.0251, 0.7415, 0.953], ["C", "2i", 0.0265, 0.2061, 0.9539], ["C", "2i", 0.098, 0.7926, 0.1277], ["C", "2i", 0.1132, 0.2718, 0.135], ["C", "2i", 0.2054, 0.6934, 0.9423], ["C", "2i", 0.273, 0.7343, 0.1173], ["C", "2i", 0.3279, 0.6888, 0.0242], ["C", "2i", 0.3962, 0.7092, 0.2041], ["C", "2i", 0.4223, 0.1634, 0.6312], ["C", "2i", 0.43, 0.9726, 0.7586], ["P", "2i", 0.1742, 0.2043, 0.6426], ["P", "2i", 0.427, 0.7691, 0.6722], ["O", "2i", 0.038, 0.0468, 0.6657], ["O", "2i", 0.0586, 0.2764, 0.217], ["O", "2i", 0.1211, 0.2638, 0.5495], ["O", "2i", 0.1839, 0.5604, 0.4194], ["O", "2i", 0.1918, 0.3567, 0.7326], ["O", "2i", 0.2326, 0.7165, 0.6078], ["O", "2i", 0.2976, 0.2838, 0.1177], ["O", "2i", 0.3931, 0.1807, 0.3802], ["O", "2i", 0.4492, 0.6343, 0.7378], ["N", "2i", 0.4646, 0.8731, 0.2809], ["H", "2i", 0.0552, 0.8327, 0.1993], ["H", "2i", 0.0655, 0.6083, 0.4131], ["H", "2i", 0.1654, 0.1662, 0.946], ["H", "2i", 0.2456, 0.6552, 0.8698], ["H", "2i", 0.2875, 0.4713, 0.7292], ["H", "2i", 0.2301, 0.6081, 0.4888], ["H", "2i", 0.2827, 0.9904, 0.7726], ["H", "2i", 0.3134, 0.6122, 0.2418], ["H", "2i", 0.3427, 0.912, 0.3073], ["H", "2i", 0.4086, 0.0498, 0.5732], ["H", "2i", 0.3945, 0.3129, 0.1818], ["H", "2i", 0.4659, 0.6472, 0.0155], ["H", "2i", 0.4715, 0.3332, 0.8172], ["H", "2i", 0.4845, 0.724, 0.3908], ["H", "2i", 0.5152, 0.9708, 0.8269]], "relaxed_in": "r²SCAN+rVV10", "starting_structure": "a measured one from the Crystallography Open Database"}, "ground_state": {"method": "r²SCAN+rVV10", "program": "dft", "energy_above_hull_meV_per_atom": 156, "band_gap_eV": 3.76, "magnetic_order": "none"}, "notes_on_the_results": {"notes": ["Spin–orbit coupling doesn't change the gap in r²SCAN on this structure, and so is taken not to change HSE06's."]}, "run_times": {"this_property": ["HSE06 single point with band energies (76 atoms, 8 k-points, bands at 4 k-points): 32 s on 32 vCPUs (AMD EPYC).", "r²SCAN single point, 2 runs (76 atoms): 8 s (18 k-points) and 35 s (64 k-points) on 16 vCPUs (AMD EPYC).", "r²SCAN single point with band energies, 3 runs (76 atoms, 18 k-points): from 27 s (bands at 30 k-points) to 50 s (bands at 94 k-points) on 16 vCPUs (AMD EPYC), summing to 1.8 min.", "r²SCAN+SOC single point with band energies (76 atoms, 18 k-points, with a search for the band edges over many further k-points): 58 s on 16 vCPUs (AMD EPYC).", "Together these used 72 vCPU-minutes.", "Of these, the runs added for a study of the band edges with spin–orbit coupling (methods run: r²SCAN, r²SCAN+SOC) used 55 vCPU-minutes.", "A calculation may also rest on runs that weren't added for it."]}}